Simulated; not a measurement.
{"material": "amorphous Y₅₀Zr₅₀ oxide", "nominal_atomic_percent": {"O": 63.64, "Y": 18.18, "Zr": 18.18}, "how_its_cells_were_made": "The learned potential PET-MAD-S 1.6 cooled 6 melts of about 99 atoms (starting temperature 3700 to 4300 K) at 92 to 280 K/ps, with its pressure corrected to DFT's, to 45% of their starting temperature, and then to 300 K in a few ps. VASP, in r²SCAN+rVV10 without spin, then relaxed each glass's atoms and volume at 0 K. Springs kept the hot anions from pairing. So fast a quench leaves more disorder than a real glass has, and the composition may really crystallise or unmix.", "cell": "Number 1 of 6. One cell's values scatter about the glass's.", "atoms_in_the_cell": {"O": 63, "Y": 18, "Zr": 18}, "structure": {"method": "A learned potential's quench, last relaxed in r²SCAN+rVV10 by our DFT code.", "cubic_cell_side_angstrom": 10.957, "positions_angstrom": {"O": [[1.28, 1.45, 5.91], [10.35, 9.03, 0.32], [4.79, 0.05, 0.54], [6.89, 6.17, 10.72], [1.44, 4.2, 5.23], [7.26, 2.14, 9.06], [3.03, 5.98, 8.86], [9.64, 2.1, 4.65], [6.42, 2.76, 0.7], [2.98, 10.33, 8.89], [8.44, 4.68, 1.1], [0.86, 7.32, 3.93], [3.03, 8.57, 2.02], [1.8, 9.73, 4.06], [6.3, 10.36, 8.66], [8.63, 6.67, 3.58], [1.96, 7.98, 10.22], [7.69, 10.64, 0.21], [7.72, 8.25, 1.46], [4.22, 7.25, 3.96], [7.01, 1.59, 6.03], [3.76, 5.27, 0.45], [10.02, 1.93, 7.57], [9.95, 0.62, 2.08], [4.16, 4.48, 6.0], [10.77, 6.36, 9.65], [0.68, 8.71, 7.9], [6.91, 4.51, 6.41], [4.88, 7.67, 0.54], [4.75, 1.52, 9.1], [1.63, 6.26, 1.55], [8.79, 4.51, 8.87], [1.73, 10.67, 0.96], [1.01, 1.44, 9.48], [10.65, 3.99, 2.72], [2.06, 6.91, 6.42], [4.89, 2.02, 3.61], [4.59, 10.4, 3.65], [9.38, 2.36, 10.92], [4.28, 1.49, 6.37], [7.41, 0.92, 2.91], [1.84, 1.85, 3.24], [7.16, 3.67, 3.46], [5.39, 10.01, 6.07], [4.73, 7.63, 6.43], [10.06, 7.26, 5.95], [3.54, 4.45, 3.14], [0.54, 4.33, 7.63], [3.14, 3.42, 8.12], [9.87, 9.32, 3.35], [5.2, 7.95, 8.96], [7.27, 9.57, 3.92], [8.29, 7.91, 8.75], [1.34, 3.93, 10.74], [9.47, 4.49, 5.7], [7.97, 9.73, 6.52], [7.33, 7.22, 6.02], [10.54, 10.04, 5.8], [5.74, 5.66, 2.53], [9.94, 10.46, 8.97], [3.6, 2.56, 1.18], [5.73, 4.44, 9.26], [2.69, 9.65, 6.44]], "Y": [[2.89, 2.39, 9.99], [1.74, 3.81, 2.02], [5.37, 3.17, 7.54], [6.89, 8.58, 10.46], [8.3, 0.55, 7.82], [0.19, 0.41, 4.04], [10.6, 3.31, 9.38], [0.87, 8.56, 2.11], [8.95, 2.69, 2.11], [5.54, 5.97, 5.15], [10.53, 5.65, 4.1], [8.74, 5.92, 7.25], [0.8, 0.05, 7.67], [2.88, 8.09, 8.08], [3.32, 0.58, 2.26], [3.4, 9.41, 0.01], [10.67, 0.33, 0.01], [3.09, 2.67, 4.92]], "Zr": [[4.43, 0.06, 7.69], [7.91, 3.21, 5.19], [6.2, 0.39, 4.44], [1.59, 6.0, 10.47], [7.57, 6.28, 1.92], [10.93, 2.99, 6.1], [6.28, 1.03, 10.53], [2.38, 4.97, 7.03], [3.76, 6.69, 2.07], [3.82, 9.02, 4.83], [8.34, 10.15, 2.2], [6.41, 8.56, 7.25], [8.77, 8.63, 5.02], [5.16, 3.52, 2.29], [7.53, 4.07, 10.28], [0.87, 8.42, 5.63], [10.28, 8.35, 9.37], [4.91, 6.11, 10.02]]}}, "density": {"method": "The volume that VASP's r²SCAN+rVV10 gave after the learned potential's quench.", "known_error": "It was 4% from the measured density (root mean square) in 45 oxide glasses and dense films.", "g_per_cm3": 5.36}, "thermal_conductivity": {"method": "Calculated by the harmonic theory of Allen and Feldman, in r²SCAN+rVV10 without spin, by our plane-wave PAW DFT code. That relaxed the cell's atoms again at its volume, to 0.003 eV/Å, and found its force constants by perturbation theory, at 500 eV and Γ. They were interpolated to 4×4×4 wavevectors, with the long-ranged forces of the Born charges. A mode's diffusivity sums its couplings to the others by the heat flux, and we gave that sum's delta function a Gaussian's standard deviation of 1.1 meV, which is four spacings of the lower half of the modes. The modes have Bose–Einstein statistics, and the structure is frozen at every temperature. Anharmonicity, the long free paths of sound waves, any electrons' heat and a film's interfaces are left out.", "known_error": "It usually reads low, and it failed its check on films. For about 55 bulk oxide glasses at room temperature, it gave a median 0.8 of the measured value, and 0.65 to 1.1 for eight in ten. About a quarter of those were measured as diffusivities, which we multiplied by our own heat capacities. For 19 oxide and nitride films the median was 0.8 too, but that range was 0.5 to 1.6, and it predicted the changes between one laboratory's films no better than assuming none. In–Zn and In–Ga–Zn oxides read 0.45 to 0.75, and no oxide of Hf or Zr could be checked. Other temperatures are nearly unchecked, and the cold values can be much lower still, as Si₃N₄'s was at 100 K.", "at_300_k_w_per_m_k": 0.965, "along_x_y_and_z_at_300_k_w_per_m_k": [0.918, 0.994, 0.984], "by_temperature_w_per_m_k": {"100 K": 0.496, "150 K": 0.687, "200 K": 0.818, "250 K": 0.905, "300 K": 0.965, "400 K": 1.04, "500 K": 1.08, "600 K": 1.1}}, "dielectric_response": {"method": "Perturbation theory in r²SCAN+rVV10 by our DFT code, on a shifted 2×2×2 mesh, with the ions' part from the harmonic modes at Γ. One soft mode can dominate that part in a cell.", "known_error": "These weren't themselves checked against measurements. In 356 oxide cells both constants were a median 2% above those of a method in VASP, whose static constant erred by about 25% against measured oxides. That one was 1.6 to 1.8 times too high for five of nine films with much La or Zr, and only 0.4 to 0.6 of the four highest measured constants, those of Nb₂O₅, SrTa₂O₆, LaLuO₃ and a bismuth borate.", "electronic_dielectric_constant": 4.3, "static_dielectric_constant": 20.7, "mean_born_charges_e": {"O": -2.49, "Y": 3.85, "Zr": 4.87}}, "notes_on_the_results": {"remarks": ["2 of the 6 melts showed Bragg peaks at first, and ended amorphous only when cooled again, faster."]}, "run_times": ["r²SCAN+rVV10 relaxation, perturbation theory with a field and Allen–Feldman sums in our DFT code (99 atoms): 563 s on 16 vCPUs (AMD EPYC)."]}